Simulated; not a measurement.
{"formula": "Sc4CoNi2Zn", "space_group": "R-3m", "property": "plasma frequency and Fermi velocity", "method": {"name": "r²SCAN", "program": "The DFT code and BoltzTraP2 26.3.1", "known_error": "In our tests on 28 metals, its plasma frequencies missed the measured ones by 13% in the median and were mostly too high, most of all in the magnets Fe and FeSn, at 1.7 and 2.6 times the measured."}, "notes": ["BoltzTraP2 interpolated the bands from 625 irreducible k-points. The sums over the Fermi surface are at 300 K, without spin–orbit coupling. The plasma frequency is Drude's, unscreened. All electrons are taken to have one mean free path λ, which isn't calculated. Correlations that make electrons heavier are left out.", "These are the figures of the magnetic order that is given, and can change much with that order.", "The remaining notes are on the crystal's structure and ground state.", "r²SCAN puts the magnetic metals Cr, Fe and Co too low in energy beside many of their compounds, so one that has been made can seem unstable, most of all where that element is among its competing phases.", "r²SCAN can give a metal moments that are too large, or that the real one lacks, and can choose the wrong order."], "structure": {"cell": {"a": 4.519, "c": 22.206}, "sites": [["Sc", "6c", 0, 0, 0.121], ["Sc", "6c", 0, 0, 0.3718], ["Co", "3a", 0, 0, 0], ["Ni", "6c", 0, 0, 0.2503], ["Zn", "3b", 0, 0, 0.5]], "relaxed_in": "r²SCAN", "starting_structure": "a calculated one from the Alexandria database"}, "values": {"plasma_frequency_eV": 2.61, "rms_fermi_velocity_1e5_m_per_s": 2.78, "resistivity_times_mean_free_path_1e-16_ohm_m2": 21.2, "lowest_plasma_frequency_eV": 2.0, "highest_plasma_frequency_eV": 2.87, "resistivity_times_mean_free_path_along_best_axis_1e-16_ohm_m2": 17.5, "resistivity_times_mean_free_path_along_worst_axis_1e-16_ohm_m2": 37.2}, "ground_state": {"method": "r²SCAN", "program": "dft", "energy_above_hull_meV_per_atom": 25, "magnetic_order": "antiferromagnetic"}, "notes_on_the_results": {"notes": ["The plasma frequency is 2.87 eV in the ab plane and 2.00 along c, with a root mean square of 2.61. On their own k-mesh, these sums have 0.55 states per eV and atom at the Fermi level.", "The resistivity times λ is 17.5 × 10⁻¹⁶ Ω m² in the ab plane and 37.2 along c, with a harmonic mean of 21.2."]}, "run_times": {"this_property": ["r²SCAN single point with band energies, 8 runs (16 atoms, 432 k-points, spin-polarised): from 29 s (bands at 42 k-points) to 93 s (bands at 320 k-points) on 16 vCPUs (AMD EPYC), summing to 8.2 min.", "BoltzTraP2, band interpolation and Boltzmann transport, 4 runs (16 atoms): from 5 s (14 bands, 42 irreducible k-points) to 11 s (16 bands, 625 irreducible k-points) on 4 vCPUs (AMD EPYC), summing to 28 s.", "Together these used 2.2 vCPU-hours."]}}